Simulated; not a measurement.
{"formula": "Rb2Mn3Se4", "space_group": "Ibam", "property": "Bader charges", "method": {"name": "r²SCAN+rVV10, with Bader's analysis of the density", "program": "our DFT code", "known_error": "In our tests on over 100 crystals, our DFT code's and VASP's mean charges of an element differed by 0.01 e in the median, and by about 0.3 e at most, in perchlorates, where our DFT code's match a calculation with all the electrons."}, "notes": ["A Bader charge is not an oxidation state: in a salt it's usually smaller, and in an alloy it also counts how the atoms share the space.", "Our own script averages the atoms' charges, and gives any maximum of the density on a bond between two like atoms of a non-metal or metalloid to those atoms.", "The remaining notes are on the crystal's structure and ground state.", "Without a U, the gap in r²SCAN+rVV10 of a compound with moments on an open d shell can be several times too narrow.", "r²SCAN+rVV10 can choose the wrong magnetic order, or give one to a crystal that really has none."], "structure": {"cell": {"a": 5.946, "b": 11.679, "c": 14.033}, "sites": [["Rb", "8j", 0.2346, 0.3782, 0], ["Mn", "4a", 0, 0, 0.25], ["Mn", "8g", 0, 0.2601, 0.25], ["Se", "16k", 0.2309, 0.1308, 0.1451]], "relaxed_in": "r²SCAN+rVV10", "starting_structure": "a calculated one from the Materials Project"}, "values": {"mean_charges_e": {"Rb": 0.81, "Mn": 1.03, "Se": -1.18}, "mean_basin_volumes_Å3": {"Rb": 27.6, "Mn": 14.5, "Se": 36.2}}, "ground_state": {"method": "r²SCAN+rVV10", "program": "our DFT code", "energy_above_hull_meV_per_atom": 0, "magnetic_order": "antiferromagnetic"}, "run_times": {"this_property": ["Our DFT code, r²SCAN+rVV10 single point with Bader charges (18 atoms, 80 k-points, spin-polarised): 71 s on 16 vCPUs (AMD EPYC)."]}}